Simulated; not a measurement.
{"formula": "PbSc2S4", "space_group": "Pnma", "property": "large polarons", "method": {"name": "r²SCAN, by Fröhlich's model and Feynman's solution of it, from the band masses, the Born charges and the vibrations at Γ", "program": "dft", "known_error": "In our tests on six simple semiconductors and halides, the electrons' coupling lay within 20% of the value that follows from measurements in five (listed by Devreese, arXiv:cond-mat/0004497) and was half of it in CuCl (whose measured phonon we took from memory), and holes, edges of d or f bands and compounds of Pb, Bi or Po weren't tested."}, "notes": ["Spin–orbit coupling is left out. Where an edge is made of the levels of Pb, other than s levels, it can change that carrier's mass severalfold, and the other values change with the mass.", "Masses are in electron masses, at the polar phonons' energy from each band edge, and α is the Fröhlich coupling. The model leaves out short-range forces, which can trap a carrier whatever its α.", "Here k is in the reciprocal vectors of the cell that is given.", "The remaining notes are on the crystal's structure and ground state.", "Without spin–orbit coupling, the gap in r²SCAN of a compound of Pb, Bi or Po can be far wider than the real one, as it is in PbTe and Bi₂Te₃.", "With spin–orbit coupling a gap in r²SCAN is usually too narrow, so it needn't be nearer the real one than the gap without."], "values": {"electron_frohlich_coupling": 1.96, "electron_polaron_binding_meV": 57, "electron_polaron_mass_m_e": 1.2, "hole_frohlich_coupling": null, "hole_polaron_binding_meV": null, "hole_polaron_mass_m_e": null, "mean_longitudinal_polar_phonon_meV": 28}, "structure": {"cell": {"a": 11.753, "b": 3.768, "c": 13.714}, "sites": [["Pb", "4c", 0.2431, 0.25, 0.1705], ["Sc", "4c", 0.0572, 0.25, 0.3885], ["Sc", "4c", 0.083, 0.25, 0.9038], ["S", "4c", 0.0874, 0.25, 0.5725], ["S", "4c", 0.2975, 0.25, 0.8422], ["S", "4c", 0.3789, 0.25, 0.5294], ["S", "4c", 0.4664, 0.25, 0.2841]], "relaxed_in": "r²SCAN", "starting_structure": "a measured one from the Crystallography Open Database"}, "ground_state": {"method": "r²SCAN", "program": "dft", "energy_above_hull_meV_per_atom": 0, "magnetic_order": "none"}, "notes_on_the_results": {"notes": ["ε∞ is 8.53 and ε₀ is 51.9, and 1/ε∞ − 1/ε₀, as a mean over directions, is 0.0972. The longitudinal polar modes that screen most lie between 8 and 47 meV. One mean stands for them only roughly.", "Electrons, at the zone-boundary point k = (0, 0.5, 0): the conductivity mass is 0.80, and α uses ⟨√m⟩² = 0.74, over 2 bands. Summed over the polar modes, α is 1.96, and with a mean phonon of 28 meV the length √(ħ/2mω) is 13.5 Å. The polaron is bound by 56.5 meV, and its mass is 1.2. The bands' mixing, which is left out, would make the polaron heavier. Another valley at Γ, 0.13 eV further from the gap, is left out.", "Holes, at Γ: the conductivity mass is 0.86, and α uses ⟨√m⟩² = 0.97. Summed over the polar modes, α is 2.28, and with a mean phonon of 28 meV the length √(ħ/2mω) is 11.9 Å. The polaron is bound by 65.0 meV, and its mass is 2.0. With the band's anisotropy, the coupling adds to the polaron's mass, to first order, as α = 3.89 would in a round band. By direction and band, the masses run from about 0.38 to 17 or more, so one mass stands for them only roughly. The conductivity mass and the polaron's mass are unsure, since they depend on how the band is interpolated and averaged between the calculated directions. The band is no ellipsoid, and by a rough estimate its warping could change the polaron's mass by over a fifth. None of these numbers for the holes counts as a value, since in some directions their band turns back short of the energy at which its mass is fitted, so that the fitted masses jump from one direction to the next.", "Each band within 0.12 eV of an edge is calculated out to 0.4 Å⁻¹ from it, and interpolated smoothly between the calculated directions. The conductivity mass is from the carriers' mean squared speed in those bands, by Boltzmann's weights. Their kT is set to two fifths of the phonons' energy, so that a parabolic band's current would be carried at that energy.", "For the coupling and the range of masses, a band is taken as a parabola in each direction, which understates α and the polaron's mass where it flattens further out. Where it doesn't reach the phonons' energy, the parabola is fitted where it comes nearest to that, and is rough. In the coupling, a split-off band counts by its Boltzmann factor at 300 K, or is left out if it's over 0.04 eV away and flat in some direction. A polaron's mass is the conductivity mass times the factor that Feynman's whole solution gives for the ellipsoid that best fits its band."]}, "run_times": {"this_property": ["r²SCAN DFPT Γ-point phonons, permittivity and Born charges with their ground state (28 atoms, 24 k-points, further k-points of its own for the field's response): 2.1 min on 16 vCPUs (AMD EPYC).", "r²SCAN DFPT Γ-point phonons with their ground state (28 atoms, 108 k-points): 3.2 min on 16 vCPUs (AMD EPYC).", "r²SCAN single point with band energies, 2 runs (28 atoms, 20 k-points, bands at 56 k-points): 19 to 23 s each on 16 vCPUs (AMD EPYC).", "r²SCAN single point with band energies, 2 runs (28 atoms, 20 k-points, bands at 5 k-points): 26 s each on 4 vCPUs (Intel Xeon).", "Together these used 1.7 vCPU-hours."]}}